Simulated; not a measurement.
{"formula": "RbPu(SO4)2", "space_group": "P2/c", "property": "magnetic ground state among collinear orders", "method": {"name": "r²SCAN", "program": "dft", "known_error": "On compounds of Ce, Yb and the actinides in our tests, it told rightly whether a magnet has a net moment or is an antiferromagnet in 29 of 41, and gave moments to 30 of 43 that have no magnetic order."}, "notes": ["The moments are spins alone, and a site's is that within a sphere whose radius is about 0.4 of its atom's shortest bond.", "The values with spin–orbit coupling rest on a further run, with no atom moved and the spins started along c. All the others leave it out. A small change in an actinide's spin doesn't show that the coupling matters little.", "A partly filled 5f shell has several states in r²SCAN, and a calculation can end in one that is up to 0.1 eV per atom above the lowest, with another gap and another ranking of the magnetic orders.", "The moments on plutonium are the spins alone, without the orbital moment, which opposes the spin and is usually as large or larger. The real moments on plutonium, and their order, may be quite different, or they may vanish. With five 5f electrons plutonium's real moment is about 1 μB at most, and with six it is zero, so a larger spin here doesn't mean a larger real moment.", "r²SCAN puts the filled 5f levels of plutonium too high and the empty ones too low, so the real gap may be much wider than r²SCAN's, as it was by 1.5 to 2 eV in our tests of three dioxides.", "With spin–orbit coupling a gap in r²SCAN is usually too narrow, so it needn't be nearer the real one than the gap without."], "caution": "Some of these results are doubtful; see the notes after them.", "values": {"magnetic_order": "antiferromagnetic", "kind_of_order_is_decided_in_this_method": false, "net_moment_μB_per_formula_unit": 0.0, "site_moments_μB": {"Pu": [4.48, -4.48]}, "with_spin_orbit": {"sizes_of_spin_moments_μB": {"Pu": 4.33}}, "without_it_on_the_same_k_points": {"sizes_of_spin_moments_μB": {"Pu": 4.48}}, "list_of_orders": [{"order": "spins opposed in all of the Pu–Pu pairs at 4.19 Å, none at 5.28 Å and all at 8.91 Å", "energy_meV_per_magnetic_atom": -1.0}, {"order": "the ground state's order (spins opposed in all of the Pu–Pu pairs at 4.19 Å, none at 5.28 Å and none at 8.91 Å)", "energy_meV_per_magnetic_atom": -1.0}, {"order": "spins opposed in all of the Pu–Pu pairs at 4.19 Å, all at 5.28 Å and none at 8.91 Å", "energy_meV_per_magnetic_atom": -0.7}, {"order": "spins opposed in all of the Pu–Pu pairs at 4.19 Å, all at 5.28 Å and all at 8.91 Å", "energy_meV_per_magnetic_atom": -0.7}, {"order": "parallel spins", "energy_meV_per_magnetic_atom": 0}]}, "structure": {"cell": {"a": 8.908, "b": 5.279, "c": 7.935, "beta": 94.92}, "sites": [["Rb", "2e", 0, 0.1998, 0.25], ["Pu", "2f", 0.5, 0.1269, 0.25], ["S", "4g", 0.2767, 0.3051, 0.8442], ["O", "4g", 0.1378, 0.2924, 0.9256], ["O", "4g", 0.2744, 0.1346, 0.6946], ["O", "4g", 0.3086, 0.4315, 0.2936], ["O", "4g", 0.4113, 0.2112, 0.957]], "relaxed_in": "r²SCAN", "starting_structure": "a guess, made by putting other elements into another crystal's structure, and relaxing or resizing it with learned potentials"}, "ground_state": {"method": "r²SCAN", "program": "dft", "energy_above_hull_meV_per_atom": 0}, "notes_on_the_results": {"notes": ["By their coarse meshes of k-points, the list's energies can be several meV off.", "The magnetic order is undecided, since the lowest states are too close to rank with confidence. One of them has a net moment of 5.0 μB per formula unit, and the values are for another. Spins are opposed in all of the Pu–Pu pairs at 4.19 Å and in none at 5.28 Å. The spins form alternating (001) layers, 4.0 Å apart.", "This is the lowest state found from 12 collinear starts. The list's distances and energies, per Pu, are from rougher runs with fewer k-points, on the structure relaxed from parallel spins. With the full k-points, and relaxed only where that promised a gain, this state lies 1.0 meV per Pu below parallel spins. Relaxing this order promised next to no gain, so its structure is the one to which the parallel start relaxed. The list leaves out further states, from −0.5 up."]}}